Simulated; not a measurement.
{"formula": "Co5Ir", "space_group": "C2/m", "property": "Bader charges", "method": {"name": "r²SCAN, with Bader's analysis of the density", "program": "our DFT code", "known_error": "In our tests on over 100 crystals, our DFT code's and VASP's mean charges of an element differed by 0.01 e in the median, and by about 0.3 e at most, in perchlorates, where our DFT code's match a calculation with all the electrons."}, "notes": ["Sites are numbered by element in the order of the structure's list, and are given only where an element's atoms differ by 0.05 e or more.", "A Bader charge is not an oxidation state: in a salt it's usually smaller, and in an alloy it also counts how the atoms share the space.", "Our own script averages the atoms' charges, and gives any maximum of the density on a bond between two like atoms of a non-metal or metalloid to those atoms.", "Electrons between the atoms, as in an electride, count as an atom's unless the density has a maximum there.", "The values leave out spin–orbit coupling.", "The remaining notes are on the crystal's structure and ground state.", "r²SCAN puts the magnetic metals Cr, Fe and Co too low in energy beside many of their compounds, so one that has been made can seem unstable, most of all where that element is among its competing phases.", "The magnetic orders were compared without spin–orbit coupling, which is strong on Ir, and can change which is lowest.", "r²SCAN can give a metal moments that are too large, or that the real one lacks, and can choose the wrong order."], "structure": {"cell": {"a": 8.022, "b": 3.597, "c": 5.095, "beta": 108.16}, "sites": [["Co", "2a", 0, 0, 0], ["Co", "4i", 0.3308, 0, 0.159], ["Co", "4i", 0.3339, 0, 0.6748], ["Ir", "2c", 0, 0, 0.5]], "relaxed_in": "r²SCAN", "starting_structure": "a calculated one from the Alexandria database"}, "values": {"mean_charges_e": {"Co": 0.17, "Ir": -0.85}, "charges_of_unlike_sites_e": {"Co1": 0.14, "Co2": 0.14, "Co3": 0.22}, "mean_basin_volumes_Å3": {"Co": 10.6, "Ir": 17.0}}, "ground_state": {"method": "r²SCAN", "program": "our DFT code", "energy_above_hull_meV_per_atom": 17, "magnetic_order": "ferromagnetic"}, "run_times": {"this_property": ["Our DFT code, r²SCAN single point with Bader charges (6 atoms, 1,280 k-points, spin-polarised): 50 s on 16 vCPUs (AMD EPYC)."]}}